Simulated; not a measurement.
{"material": "Sn(100) on Al-ended Ti₃AlC₂(0001) (312 MAX structure)", "family": "metal films on conducting carbides and nitrides", "design": {"metal": "Sn(100)", "substrate": "Ti3AlC2(0001):Al"}, "interface": "Sn(100) on Al-ended Ti₃AlC₂(0001) (312 MAX structure)", "metal_structure": "β-tin", "model": "A clean film on a clean face, at 0 K. It is strained to a common cell with at least six of its atoms to a layer, and never to a smaller one or a multiple of that, even where the two lattices match, so it usually meets the face at many different sites. The work of adhesion is the work to part them, or twice the metal's surface energy if that is less. The contact angle follows from it by the Young–Dupré equation.", "method": "r²SCAN+rVV10 with PAW at 450 eV, in the DFT code. The learned potential PET-MAD searched for the face's reconstruction and the film's placing, and DFT relaxed the lowest that it found, with the ceramic's lower half held and the film's outer layers rigid. There is no dipole correction. Each material's crystal and surface energy, and an insulator's band edges, were calculated once beforehand, and aren't among this design's timed runs.", "check_against_measurements": {"summary": "The work of adhesion was compared with published wetting, mostly read at second hand (Samsonov 1980, Xiao 1996, Nicholas 1998, Frage 2002, and others). Nearly all is of liquid drops, whose works were divided by 0.78, the median ratio of the liquids' measured tensions to the calculated surface energies. Only six pairs on these crystals were scored, too few for a verdict. Changes between Ag, Cu, Co and Ni on TiN were 0.89 J/m² off, against 1.68 for predicting none. The one change of substrate was 2.7 J/m² off, against a single doubtful angle for Co on ZrN, so the least change is supported only for a change of metal. On TiN and TiC, Ag, Cu, Co and Sn came out 0.5 to 1.2 J/m² too high. Pairs that reacted in the laboratory or were disputed were left out, though some are allowed here, such as Co on TiC. The angle was not scored, and the height is unchecked. Those six are all on the rock salt structure. Two that were found later, Cu on Mo₂C and Ag on Ti₂SnC, were missed by 0.1 and 0.2 J/m². The second was calculated to wet fully, so its value is just twice silver's surface energy. The other structures are unchecked, as are films of Sb, Bi and compounds.", "properties": {"work of adhesion": {"bar": "missed, with an error in a change of 1.30 J/m² where at most 0.45 was allowed, on 4 independent changes where 8 were needed", "least_change_taken_as_resolved": "1.5 J/m²"}}}, "known_limit": "The work to part is the strained film's, while the metal's surface energy is the unstrained one. The contact angle, the cap on the work of adhesion and any interface energy therefore mix the two, and may be biased where the strain changes the film's area by over 5%, as it does in this cell. The size of that bias wasn't calculated.", "warnings": ["This face's ending names its highest atoms, or an ionic crystal's highest cation, which needn't make up its whole outer plane."], "work_of_adhesion_J_per_m2": 1.19, "work_to_part_J_per_m2": 1.46, "work_to_part_before_sides_relax_J_per_m2": 1.6, "work_to_part_by_PET_MAD_J_per_m2": 1.3, "given_back_as_sides_relax_J_per_m2": {"film": 0.12, "ceramic": 0.02}, "contact_angle_degrees": 0, "metal_surface_energy_J_per_m2": 0.59, "ceramic_surface_energy_mean_of_both_faces_J_per_m2": 2.29, "first_layer_above_highest_ceramic_atom_angstrom": 2.51, "first_layer_to_nearest_ceramic_atom": {"Sn–Ti": {"least_angstrom": 4.62, "mean_angstrom": 4.94, "film_atoms": 10, "film_atoms_near_the_least": 5, "near_means_within_angstrom": 0.35}, "Sn–C": {"least_angstrom": 5.81, "mean_angstrom": 5.99, "film_atoms": 10, "film_atoms_near_the_least": 8, "near_means_within_angstrom": 0.35}, "Sn–Al": {"least_angstrom": 2.75, "mean_angstrom": 2.86, "film_atoms": 10, "film_atoms_near_the_least": 10, "near_means_within_angstrom": 0.35}}, "in_the_top_angstrom_of_a_cell_of_the_bare_face": "1 Al", "area_angstrom2": 97.6, "film_principal_strains": [0.0444, 0.0092], "angle_as_laid_between_film_shortest_in_plane_bond_and_face_shortest_repeat_degrees": 14.6, "k_mesh": [4, 2, 1], "crystals": ["Ti₃AlC₂ is indexed in P63/mmc, with a = 3.064 Å, c = 18.600 Å, as DFT relaxed it. It started from the Materials Project's entry mp-3747, which PET-MAD relaxed first."], "structure_relaxed_by_PET_MAD": {"cell_angstrom": [[-3.064, -5.307, 0.0], [13.788, -7.96, 0.0], [0.0, 0.0, 38.512]], "elements": ["Ti", "Ti", "Ti", "Ti", "Ti", "Ti", "Ti", "Ti", "Ti", "Ti", "Ti", "Ti", "C", "C", "C", "C", "C", "C", "C", "C", "C", "C", "C", "C", "Ti", "Ti", "Ti", "Ti", "Ti", "Ti", "Ti", "Ti", "Ti", "Ti", "Ti", "Ti", "C", "C", "C", "C", "C", "C", "C", "C", "C", "C", "C", "C", "Ti", "Ti", "Ti", "Ti", "Ti", "Ti", "Ti", "Ti", "Ti", "Ti", "Ti", "Ti", "Al", "Al", "Al", "Al", "Al", "Al", "Al", "Al", "Al", "Al", "Al", "Al", "Ti", "Ti", "Ti", "Ti", "Ti", "Ti", "Ti", "Ti", "Ti", "Ti", "Ti", "Ti", "C", "C", "C", "C", "C", "C", "C", "C", "C", "C", "C", "C", "Ti", "Ti", "Ti", "Ti", "Ti", "Ti", "Ti", "Ti", "Ti", "Ti", "Ti", "Ti", "C", "C", "C", "C", "C", "C", "C", "C", "C", "C", "C", "C", "Ti", "Ti", "Ti", "Ti", "Ti", "Ti", "Ti", "Ti", "Ti", "Ti", "Ti", "Ti", "Al", "Al", "Al", "Al", "Al", "Al", "Al", "Al", "Al", "Al", "Al", "Al", "Sn", "Sn", "Sn", "Sn", "Sn", "Sn", "Sn", "Sn", "Sn", "Sn", "Sn", "Sn", "Sn", "Sn", "Sn", "Sn", "Sn", "Sn", "Sn", "Sn", "Sn", "Sn", "Sn", "Sn", "Sn", "Sn", "Sn", "Sn", "Sn", "Sn", "Sn", "Sn", "Sn", "Sn", "Sn", "Sn", "Sn", "Sn", "Sn", "Sn"], "positions_angstrom": [[6.128, -8.845, 5.5], [7.66, -6.191, 5.5], [4.596, -6.191, 5.5], [1.532, -6.191, 5.5], [3.064, -8.845, 5.5], [3.064, -3.538, 5.5], [0.0, -3.538, 5.5], [10.724, -11.498, 5.5], [-1.532, -6.191, 5.5], [12.256, -8.845, 5.5], [9.192, -8.845, 5.5], [7.66, -11.498, 5.5], [7.66, -9.729, 6.523], [9.192, -7.076, 6.523], [6.128, -7.076, 6.523], [3.064, -7.076, 6.523], [4.596, -9.729, 6.523], [4.596, -4.422, 6.523], [1.532, -4.422, 6.523], [-1.532, -4.422, 6.523], [0.0, -7.076, 6.523], [0.0, -1.769, 6.523], [10.724, -9.729, 6.523], [9.192, -12.383, 6.523], [9.192, -10.614, 7.852], [10.724, -7.961, 7.852], [7.66, -7.961, 7.852], [4.596, -7.961, 7.852], [9.192, -5.307, 7.852], [6.128, -5.307, 7.852], [3.064, -5.307, 7.852], [0.0, -5.307, 7.852], [4.596, -2.654, 7.852], [1.532, -2.654, 7.852], [-1.532, -2.654, 7.852], [0.0, -0.0, 7.852], [6.128, -8.845, 9.13], [7.66, -6.192, 9.13], [4.596, -6.192, 9.13], [1.532, -6.192, 9.13], [6.128, -3.538, 9.13], [3.064, -3.538, 9.13], [-0.0, -3.538, 9.13], [10.724, -11.499, 9.13], [1.532, -0.885, 9.13], [12.256, -8.845, 9.13], [9.192, -8.845, 9.13], [10.724, -6.192, 9.13], [7.66, -9.73, 10.205], [9.191, -7.076, 10.205], [6.128, -7.076, 10.205], [3.064, -7.076, 10.205], [7.66, -4.423, 10.205], [4.596, -4.423, 10.205], [1.532, -4.423, 10.205], [-1.532, -4.423, 10.205], [3.064, -1.769, 10.205], [-0.0, -1.769, 10.205], [10.723, -9.73, 10.205], [12.255, -7.076, 10.205], [9.192, -10.614, 12.492], [10.724, -7.96, 12.492], [7.66, -7.96, 12.492], [4.596, -7.96, 12.492], [9.192, -5.307, 12.492], [6.128, -5.307, 12.492], [3.064, -5.307, 12.492], [-0.0, -5.307, 12.492], [4.596, -2.653, 12.492], [1.532, -2.653, 12.492], [-1.532, -2.653, 12.492], [0.0, 0.0, 12.492], [7.662, -9.731, 14.786], [9.194, -7.078, 14.786], [6.132, -7.079, 14.784], [3.068, -7.079, 14.78], [7.664, -4.426, 14.785], [4.6, -4.425, 14.78], [1.535, -4.425, 14.778], [-1.531, -4.424, 14.778], [3.067, -1.771, 14.777], [0.001, -1.77, 14.778], [10.724, -9.73, 14.783], [12.256, -7.077, 14.783], [6.132, -8.849, 15.862], [7.664, -6.196, 15.862], [4.599, -6.195, 15.856], [1.535, -6.195, 15.853], [6.131, -3.541, 15.857], [3.067, -3.541, 15.853], [0.002, -3.54, 15.851], [10.724, -11.5, 15.856], [1.533, -0.887, 15.852], [12.256, -8.847, 15.856], [9.194, -8.848, 15.862], [10.726, -6.194, 15.862], [9.192, -10.615, 17.166], [10.725, -7.96, 17.166], [7.666, -7.964, 17.166], [4.598, -7.96, 17.158], [9.199, -5.311, 17.167], [6.129, -5.308, 17.158], [3.065, -5.307, 17.157], [0.002, -5.308, 17.147], [4.597, -2.654, 17.156], [1.534, -2.654, 17.147], [-1.532, -2.654, 17.152], [-0.002, 0.001, 17.153], [7.669, -9.738, 18.466], [9.202, -7.081, 18.466], [6.127, -7.076, 18.446], [3.063, -7.075, 18.45], [7.66, -4.423, 18.442], [4.594, -4.423, 18.45], [1.534, -4.424, 18.436], [-1.527, -4.425, 18.438], [3.065, -1.77, 18.436], [0.004, -1.773, 18.437], [10.726, -9.732, 18.447], [12.257, -7.078, 18.453], [6.128, -8.845, 19.536], [7.661, -6.19, 19.536], [4.592, -6.188, 19.534], [1.524, -6.187, 19.536], [6.126, -3.536, 19.53], [3.057, -3.531, 19.536], [0.007, -3.541, 19.516], [10.733, -11.501, 19.537], [1.534, -0.885, 19.515], [12.263, -8.852, 19.536], [9.202, -8.851, 19.555], [10.735, -6.198, 19.565], [9.257, -10.616, 21.812], [10.76, -8.021, 21.81], [7.605, -7.929, 21.739], [4.627, -7.998, 21.742], [9.111, -5.262, 21.757], [6.177, -5.311, 21.742], [3.012, -5.279, 21.748], [0.031, -5.324, 21.764], [4.59, -2.652, 21.742], [1.564, -2.666, 21.764], [12.244, -10.61, 21.733], [13.764, -7.949, 21.732], [10.57, -16.715, 24.16], [13.336, -18.313, 24.486], [16.039, -19.876, 24.206], [18.821, -21.47, 24.444], [21.555, -23.053, 24.238], [12.343, -14.202, 24.149], [15.08, -15.783, 24.494], [17.846, -17.382, 24.255], [20.615, -18.967, 24.39], [23.342, -20.547, 24.269], [10.729, -13.262, 27.215], [13.456, -14.841, 27.198], [16.284, -16.472, 27.223], [19.006, -18.042, 27.203], [21.776, -19.643, 27.244], [9.397, -16.032, 27.225], [12.114, -17.604, 27.24], [14.926, -19.226, 27.205], [17.64, -20.791, 27.205], [20.438, -22.408, 27.216], [10.33, -16.575, 30.079], [13.087, -18.167, 30.079], [15.845, -19.759, 30.079], [18.602, -21.351, 30.079], [21.36, -22.943, 30.079], [12.551, -14.32, 30.079], [15.309, -15.912, 30.079], [18.066, -17.504, 30.079], [20.824, -19.096, 30.079], [23.581, -20.688, 30.079], [10.483, -13.126, 33.012], [13.24, -14.718, 33.012], [15.998, -16.31, 33.012], [18.755, -17.902, 33.012], [21.513, -19.494, 33.012], [9.64, -16.177, 33.012], [12.398, -17.769, 33.012], [15.155, -19.361, 33.012], [17.913, -20.953, 33.012], [20.67, -22.546, 33.012]]}, "structure_relaxed_by_DFT": {"cell_angstrom": [[-3.064, -5.307, 0.0], [13.788, -7.96, 0.0], [0.0, 0.0, 38.512]], "elements": ["Ti", "Ti", "Ti", "Ti", "Ti", "Ti", "Ti", "Ti", "Ti", "Ti", "Ti", "Ti", "C", "C", "C", "C", "C", "C", "C", "C", "C", "C", "C", "C", "Ti", "Ti", "Ti", "Ti", "Ti", "Ti", "Ti", "Ti", "Ti", "Ti", "Ti", "Ti", "C", "C", "C", "C", "C", "C", "C", "C", "C", "C", "C", "C", "Ti", "Ti", "Ti", "Ti", "Ti", "Ti", "Ti", "Ti", "Ti", "Ti", "Ti", "Ti", "Al", "Al", "Al", "Al", "Al", "Al", "Al", "Al", "Al", "Al", "Al", "Al", "Ti", "Ti", "Ti", "Ti", "Ti", "Ti", "Ti", "Ti", "Ti", "Ti", "Ti", "Ti", "C", "C", "C", "C", "C", "C", "C", "C", "C", "C", "C", "C", "Ti", "Ti", "Ti", "Ti", "Ti", "Ti", "Ti", "Ti", "Ti", "Ti", "Ti", "Ti", "C", "C", "C", "C", "C", "C", "C", "C", "C", "C", "C", "C", "Ti", "Ti", "Ti", "Ti", "Ti", "Ti", "Ti", "Ti", "Ti", "Ti", "Ti", "Ti", "Al", "Al", "Al", "Al", "Al", "Al", "Al", "Al", "Al", "Al", "Al", "Al", "Sn", "Sn", "Sn", "Sn", "Sn", "Sn", "Sn", "Sn", "Sn", "Sn", "Sn", "Sn", "Sn", "Sn", "Sn", "Sn", "Sn", "Sn", "Sn", "Sn", "Sn", "Sn", "Sn", "Sn", "Sn", "Sn", "Sn", "Sn", "Sn", "Sn", "Sn", "Sn", "Sn", "Sn", "Sn", "Sn", "Sn", "Sn", "Sn", "Sn"], "positions_angstrom": [[6.128, -8.845, 5.5], [7.66, -6.191, 5.5], [4.596, -6.191, 5.5], [1.532, -6.191, 5.5], [3.064, -8.845, 5.5], [3.064, -3.538, 5.5], [0.0, -3.538, 5.5], [10.724, -11.498, 5.5], [-1.532, -6.191, 5.5], [12.256, -8.845, 5.5], [9.192, -8.845, 5.5], [7.66, -11.498, 5.5], [7.66, -9.729, 6.523], [9.192, -7.076, 6.523], [6.128, -7.076, 6.523], [3.064, -7.076, 6.523], [4.596, -9.729, 6.523], [4.596, -4.422, 6.523], [1.532, -4.422, 6.523], [-1.532, -4.422, 6.523], [0.0, -7.076, 6.523], [0.0, -1.769, 6.523], [10.724, -9.729, 6.523], [9.192, -12.383, 6.523], [9.192, -10.614, 7.852], [10.724, -7.961, 7.852], [7.66, -7.961, 7.852], [4.596, -7.961, 7.852], [9.192, -5.307, 7.852], [6.128, -5.307, 7.852], [3.064, -5.307, 7.852], [0.0, -5.307, 7.852], [4.596, -2.654, 7.852], [1.532, -2.654, 7.852], [-1.532, -2.654, 7.852], [0.0, -0.0, 7.852], [6.128, -8.845, 9.13], [7.66, -6.192, 9.13], [4.596, -6.192, 9.13], [1.532, -6.192, 9.13], [6.128, -3.538, 9.13], [3.064, -3.538, 9.13], [-0.0, -3.538, 9.13], [10.724, -11.499, 9.13], [1.532, -0.885, 9.13], [12.256, -8.845, 9.13], [9.192, -8.845, 9.13], [10.724, -6.192, 9.13], [7.66, -9.73, 10.205], [9.191, -7.076, 10.205], [6.128, -7.076, 10.205], [3.064, -7.076, 10.205], [7.66, -4.423, 10.205], [4.596, -4.423, 10.205], [1.532, -4.423, 10.205], [-1.532, -4.423, 10.205], [3.064, -1.769, 10.205], [-0.0, -1.769, 10.205], [10.723, -9.73, 10.205], [12.255, -7.076, 10.205], [9.192, -10.614, 12.492], [10.724, -7.96, 12.492], [7.66, -7.96, 12.492], [4.596, -7.96, 12.492], [9.192, -5.307, 12.492], [6.128, -5.307, 12.492], [3.064, -5.307, 12.492], [0.0, -5.307, 12.492], [4.596, -2.653, 12.492], [1.532, -2.653, 12.492], [-1.532, -2.653, 12.492], [0.0, 0.0, 12.492], [7.661, -9.73, 14.789], [9.192, -7.077, 14.79], [6.131, -7.078, 14.787], [3.066, -7.078, 14.785], [7.663, -4.425, 14.788], [4.598, -4.424, 14.785], [1.534, -4.424, 14.78], [-1.532, -4.423, 14.779], [3.066, -1.771, 14.78], [0.0, -1.769, 14.779], [10.721, -9.728, 14.785], [12.253, -7.075, 14.785], [6.131, -8.846, 15.865], [7.662, -6.194, 15.865], [4.598, -6.193, 15.859], [1.535, -6.194, 15.856], [6.13, -3.54, 15.86], [3.068, -3.54, 15.856], [0.002, -3.54, 15.851], [10.724, -11.499, 15.856], [1.534, -0.886, 15.852], [12.256, -8.845, 15.856], [9.193, -8.846, 15.865], [10.725, -6.193, 15.864], [9.193, -10.616, 17.158], [10.725, -7.962, 17.158], [7.663, -7.963, 17.158], [4.598, -7.961, 17.154], [9.196, -5.31, 17.159], [6.129, -5.309, 17.154], [3.064, -5.308, 17.152], [0.004, -5.311, 17.143], [4.598, -2.655, 17.151], [1.536, -2.656, 17.143], [-1.529, -2.656, 17.142], [0.0, -0.001, 17.143], [7.666, -9.736, 18.457], [9.2, -7.079, 18.457], [6.126, -7.076, 18.441], [3.064, -7.074, 18.442], [7.66, -4.423, 18.434], [4.594, -4.424, 18.442], [1.534, -4.424, 18.433], [-1.527, -4.426, 18.424], [3.065, -1.77, 18.433], [0.005, -1.773, 18.424], [10.726, -9.731, 18.436], [12.256, -7.077, 18.444], [6.125, -8.846, 19.52], [7.658, -6.19, 19.52], [4.592, -6.19, 19.525], [1.527, -6.193, 19.524], [6.128, -3.539, 19.518], [3.062, -3.534, 19.524], [0.006, -3.542, 19.501], [10.739, -11.503, 19.507], [1.531, -0.885, 19.501], [12.267, -8.857, 19.507], [9.198, -8.849, 19.533], [10.73, -6.196, 19.546], [9.31, -10.639, 21.794], [10.804, -8.055, 21.793], [7.602, -7.927, 21.718], [4.628, -8.039, 21.723], [9.099, -5.254, 21.745], [6.211, -5.296, 21.723], [2.999, -5.27, 21.744], [0.043, -5.333, 21.745], [4.594, -2.652, 21.727], [1.575, -2.679, 21.746], [12.216, -10.591, 21.711], [13.74, -7.933, 21.711], [10.514, -16.682, 24.132], [13.263, -18.266, 24.484], [15.997, -19.849, 24.186], [18.746, -21.428, 24.429], [21.447, -22.991, 24.25], [12.401, -14.234, 24.12], [15.142, -15.813, 24.491], [17.846, -17.379, 24.25], [20.657, -18.992, 24.374], [23.382, -20.57, 24.285], [10.739, -13.271, 27.111], [13.479, -14.854, 27.136], [16.274, -16.468, 27.176], [19.02, -18.053, 27.078], [21.806, -19.662, 27.181], [9.399, -16.036, 27.129], [12.084, -17.587, 27.196], [14.906, -19.216, 27.111], [17.638, -20.793, 27.118], [20.426, -22.403, 27.127], [10.329, -16.575, 29.977], [13.086, -18.167, 29.977], [15.844, -19.759, 29.977], [18.602, -21.351, 29.977], [21.359, -22.943, 29.977], [12.55, -14.319, 29.977], [15.308, -15.911, 29.977], [18.065, -17.503, 29.977], [20.823, -19.095, 29.977], [23.58, -20.687, 29.977], [10.482, -13.125, 32.911], [13.24, -14.717, 32.911], [15.997, -16.309, 32.911], [18.755, -17.901, 32.911], [21.512, -19.493, 32.911], [9.64, -16.177, 32.911], [12.397, -17.769, 32.911], [15.154, -19.361, 32.911], [17.912, -20.953, 32.911], [20.67, -22.545, 32.911]]}, "work_of_adhesion_is_capped": "The calculated work to part is larger than the metal's own work of cohesion, so the work of adhesion is the latter. The work to part is the interface's, and a margin of under about 0.1 J/m² doesn't settle which would break first.", "run_times": ["search of a film's placings with PET-MAD (184 atoms): 92 s on 16 vCPUs (AMD EPYC).", "r²SCAN+rVV10 relaxation of a slab, 5 runs (40 to 184 atoms): 94 to 673 s each on 16 vCPUs (AMD EPYC, Intel Xeon)."]}